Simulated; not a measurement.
{"formula": "Pb3Se2I2", "space_group": "C2/m", "property": "refractive index and optical absorption", "method": {"name": "r²SCAN with spin–orbit coupling, by independent particles, with the shift that would give HSE06's gap without the coupling, and without excitons, local fields or phonons", "program": "dft", "known_error": "In our tests it missed 15 measured gaps of compounds of Tl, Pb or Bi by 0.4 eV on average, mostly too low, and eight refractive indices were 4% too high."}, "notes": ["Each transition is smeared by 0.1 eV, which limits how well an onset is placed.", "In our tests on five halides of Tl or Pb, HSE06's gap with the coupling was 0.4 to 1.0 eV narrower than the measured one.", "The remaining notes are on the crystal's structure and ground state.", "Without spin–orbit coupling, the gap in r²SCAN+rVV10 of a compound of Pb, Bi or Po can be far wider than the real one, as it is in PbTe and Bi₂Te₃.", "With spin–orbit coupling a gap in r²SCAN+rVV10 is usually too narrow, so it needn't be nearer the real one than the gap without."], "values": {"refractive_index_at_long_wavelengths": 3.3, "electronic_permittivity": 10.9, "refractive_index_at_589_nm": 4.11, "refractive_index_at_589_nm_by_polarisation": {"at 27° from c": 3.67, "at 19° from a": 4.28, "along b": 4.36}, "birefringence_at_long_wavelengths": 0.383, "birefringence_at_589_nm": 0.693, "abbe_number": null, "onset_of_direct_absorption_at_1_per_μm_eV": 1.15, "onset_above_band_gap_eV": 0.06, "onset_of_direct_absorption_at_10_per_μm_eV": 1.89, "direct_absorption_at_589_nm_per_μm": 18, "efficiency_of_an_ideal_solar_cell_0.5_μm_thick_by_direct_absorption_percent": 30.6}, "structure": {"cell": {"a": 14.441, "b": 4.365, "c": 8.04, "beta": 98.47}, "sites": [["Pb", "2a", 0, 0, 0], ["Pb", "4i", 0.245, 0, 0.7765], ["Se", "4i", 0.3691, 0, 0.0952], ["I", "4i", 0.1147, 0, 0.376]], "relaxed_in": "r²SCAN+rVV10", "starting_structure": "a calculated one from the Alexandria database"}, "ground_state": {"method": "r²SCAN+rVV10", "program": "dft", "energy_above_hull_meV_per_atom": 26, "magnetic_order": "none"}, "notes_on_the_results": {"notes": ["Every transition is moved up by 0.19 eV, which without the coupling would make the least direct gap 1.72 eV, as in HSE06. The coupling narrows r²SCAN's least direct gap by 0.61 eV, to 0.92 eV, which the shift makes 1.12 eV. It narrows r²SCAN's band gap by 0.63 eV, and the same change turns the 1.72 eV in HSE06 into 1.09 eV.", "Some polarisation reaches 1 per μm at 1.12 eV, and at 1.53 eV all of them do, a spread of 0.42 eV. The first polarisation lies along b and the last nearly perpendicular to the ab plane, 90° apart.", "Up to 8 eV, the mean ε₂, smoothed by 0.1 eV, has a peak of 16 at 3.1 eV.", "Light of 589 nm lies above the direct gap, so the index there is the real part of a complex one, which we haven't tested and which can change fast with the wavelength. The mean index doesn't rise from 656 nm to 486, where it is 4.18 and 3.99, so it has no Abbe number.", "Sunlight (AM1.5G) offers 44.4 mA/cm² above the band gap of 1.09 eV, of which a film 500 nm thick on a mirror, with no reflection at its front, absorbs 41.8. With only the radiative loss of a perfect absorber with that gap, a film's efficiency would be 30.6%.", "Without the coupling, by the same functional and shift, absorption would reach 1 per μm at 1.82 eV, which is 0.10 eV above its band gap of 1.72 eV; the spread between polarisations would be 0.57 eV; at 589 nm the absorption would be 2.5 per μm and the index 3.66; a film's efficiency would be 24.4%."]}, "run_times": {"this_property": ["r²SCAN single point, 2 runs (7 atoms): 12 s (48 k-points) and 18 s (160 k-points) on 4 vCPUs (Intel Xeon).", "r²SCAN single point with band energies, 5 runs (7 atoms, 48 k-points): from 10 s (bands at 11 k-points) to 32 s (bands at 85 k-points) on 4 vCPUs (Intel Xeon), summing to 80 s.", "HSE06 single point with band energies (7 atoms, 72 k-points, bands at 8 k-points): 34 s on 16 vCPUs (Intel Xeon).", "r²SCAN+SOC single point with band energies (7 atoms, 48 k-points, with a search for the band edges over many further k-points): 18 s on 16 vCPUs (Intel Xeon).", "r²SCAN+SOC single point with independent-particle optics (7 atoms, 225 k-points, 1,800-point k-mesh for the optics, 194 bands): 8.4 min on 16 vCPUs (Intel Xeon).", "r²SCAN single point with independent-particle optics (7 atoms, 225 k-points, 1,800-point k-mesh for the optics, 97 bands): 31 s on 16 vCPUs (AMD EPYC).", "r²SCAN single point with independent-particle optics (7 atoms, 80 k-points, 40-point k-mesh for the optics, 97 bands, k·p interpolation between the k-points): 96 s on 4 vCPUs (Intel Xeon).", "Together these used 2.8 vCPU-hours."]}}